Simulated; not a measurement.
{"formula": "Ba4PdAu", "space_group": "C2/c", "property": "relaxed structure and formation energy", "method": {"name": "r²SCAN+rVV10", "program": "dft", "known_error": "On layered crystals in our tests, it missed measured formation enthalpies by 0.08 eV per atom and volumes by 1.9% on average. Its competing phases and elements may have used any of our builds. Put on one zero, their energies agreed within 0.13 meV per atom in nine of ten, but about one magnetic run in fifty ended in another state."}, "notes": ["A learned potential took the relaxation's first steps, and DFT finished it. No distortion of lower symmetry was looked for, except any that an order of spins or orbitals brings, so the crystal may be unstable against one.", "The values with spin–orbit coupling rest on a further run, with no atom moved and the spins started along c. All the others leave it out.", "The hull is built from a list of measured and predicted phases of these elements, in the same method. Most of those were relaxed by a learned potential and then loosely by DFT, which in a few left the potential's cell as it was.", "In our tests the cohesive energies of 22 transition metals missed by 0.4 eV per atom on average, and a compound carries its elements' errors in proportion.", "The states at the Fermi level are averaged over about 0.1 eV.", "A label such as Ba1 counts that element's sites, in the structure's order.", "The formation energy is relative to bcc Ba, fcc Pd (ferromagnetic in r²SCAN+rVV10, unlike the real metal; the moments lower that metal by about 10 meV per Pd atom) and fcc Au.", "Our list of phases has no other structure of this formula, so none was compared."], "caution": "Some of these results are doubtful; see the notes after them.", "structure": {"cell": {"a": 9.376, "b": 18.28, "c": 7.953, "beta": 125.87}, "sites": [["Ba", "8f", 0.2402, 0.1846, 0.2453], ["Ba", "8f", 0.2427, 0.0538, 0.7424], ["Pd", "4e", 0, 0.0691, 0.25], ["Au", "4e", 0, 0.5696, 0.25]], "relaxed_in": "r²SCAN+rVV10", "before_relaxation": {"source": "a calculated one from the Alexandria database", "space_group": "C2/c", "cell": {"a": 9.541, "b": 18.407, "c": 8.086, "beta": 125.9}, "sites": [["Ba", "8f", 0.2405, 0.1861, 0.2473], ["Ba", "8f", 0.2417, 0.0539, 0.7419], ["Pd", "4e", 0, 0.0702, 0.25], ["Au", "4e", 0, 0.5711, 0.25]]}}, "values": {"formation_energy_eV_per_atom": -0.445, "energy_above_hull_meV_per_atom": 28, "cohesive_energy_eV_per_atom": 3.31, "band_gap_eV": 0.0, "states_at_fermi_level_per_eV_per_atom": 0.8, "unenhanced_sommerfeld_coefficient_mJ_per_K2_per_mol_of_atoms": 1.88, "density_g_per_cm3": 5.13, "volume_Å3_per_atom": 46.02, "magnetic_order": "ferromagnetic", "kind_of_order_is_decided_in_this_method": false, "net_moment_μB_per_formula_unit": 0.39, "formation_energy_with_spin_orbit_eV_per_atom": -0.44, "band_gap_with_spin_orbit_eV": 0.0, "dimensions_of_bonding": 2, "is_polar": false, "nearest_neighbours_Å": {"Ba–Pd": 3.1, "Ba–Au": 3.2}, "neighbours": {"Ba1": "1 Pd at 3.10 Å and 1 Au at 3.20 Å (Pd–Ba–Au 96°)", "Ba2": "2 Pd at 3.19 and 3.22 Å and 2 Au at 3.28 Å", "Pd": "6 Ba (2 at 3.10, 2 at 3.19 and 2 at 3.22 Å) [octahedron, angles 85 to 94°]", "Au": "6 Ba (2 at 3.20 and 4 at 3.28 Å) [octahedron, angles 85 to 98°]"}, "lowest_mixture_of_other_formulas": [{"formula": "Ba3Au2", "space_group": "R-3", "share_of_atoms": 0.417, "formation_energy_eV_per_atom": -0.629, "structure_is_from": "the Materials Project"}, {"formula": "Ba2Pd", "space_group": "R3m", "share_of_atoms": 0.312, "formation_energy_eV_per_atom": -0.415, "structure_is_from": "OQMD"}, {"formula": "Ba10Pd3", "space_group": "C2", "share_of_atoms": 0.271, "formation_energy_eV_per_atom": -0.3, "structure_is_from": "our own calculations"}], "energy_above_that_mixture_meV_per_atom": 28}, "notes_on_the_results": {"notes": ["The strongest bonds, judged by their lengths, form layers, and the shortest contact between those is Ba–Ba at 4.61 Å.", "The magnetic order is undecided, since no order with opposed spins was tried. DFT often gives a metal weak moments that the real one lacks, so this one's may not be real.", "Its states at the Fermi level have no value with spin–orbit coupling, since the ground state and the further runs with it and without it don't all have the same net moment, which may or may not be the coupling's doing."]}, "run_times": {"relaxation_and_ground_state": ["The learned potential PET-MAD, first guess at the structure, which DFT may not use (12 atoms): 12 s on 4 vCPUs (AMD EPYC).", "r²SCAN+rVV10 single point (12 atoms, 16 k-points, spin-polarised): 31 s on 4 vCPUs (AMD EPYC).", "r²SCAN+rVV10 single point, 3 runs (12 atoms, 60 k-points, light settings): from 9 s to 38 s (spin-polarised) on 16 vCPUs (AMD EPYC), summing to 66 s.", "r²SCAN+rVV10 relaxation, 3 runs (12 atoms): from 25 s (189 k-points, 3 steps) to 2.1 min (189 k-points, spin-polarised, 4 steps) on 16 vCPUs (AMD EPYC), summing to 3.5 min.", "r²SCAN+rVV10 single point with band energies (12 atoms, 189 k-points, bands at 139 k-points, spin-polarised): 2.1 min on 16 vCPUs (AMD EPYC).", "r²SCAN+rVV10 single point with density of states (12 atoms, 45 k-points, 360-point k-mesh for the density of states, spin-polarised): 54 s on 16 vCPUs (AMD EPYC).", "r²SCAN+rVV10+SOC single point with density of states (12 atoms, 45 k-points, 360-point k-mesh for the density of states): 4.5 min on 16 vCPUs (AMD EPYC).", "Together these used 3.3 vCPU-hours."]}}